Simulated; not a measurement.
{"formula": "La8CoNi2Rh", "space_group": "P2/m", "property": "orbital make-up of the electronic states", "method": {"name": "r²SCAN, with Löwdin's projections of the states", "program": "our DFT code", "known_error": "In our tests on 61 crystals, our DFT code and VASP agreed within 0.05 eV on a centre and 1 point on a share nine times in ten, but another choice of orbitals often changes a share by 10 to 60% of itself, and typically moves a centre by 0.1 eV, or by 0.3 for an early metal's d and 0.7 for a metal's p."}, "notes": ["Our DFT code projects the states on free atoms' orbitals, made orthogonal by Löwdin's method, and our own script averages over energy, so counts and shares are approximate.", "A shell's centre is the mean energy of the middle 80% of its filled states, over all its element's atoms, and its marks are the means around their 10% and 90% points. Its count includes its share of the bonds, so a formally empty shell has one too.", "Energies are from the Fermi level, and states are counted down to −12 eV, or −17 for La 5d. A shell may have gaps between its marks, so its centre is a mean and needn't be a level. Weight in a distant band can pull a mark far out, and the centre too.", "Densities of states are of both spins, and are converged to about 5%, except beside narrow peaks and in dips. Those at the Fermi level are averaged over about 0.1 eV, so beside a steep edge they take in its tail.", "The rest of the states lies in shells that aren't named, such as most elements' outer s, or in no orbital, as between the atoms. Most metals' empty p shells aren't projected on, so their neighbours' counts and shares take in part of that weight.", "The d shell of La is wide enough to take in part of the neighbours' states, so its weight in the filled states and at the Fermi level can be too high.", "The f shell of La is empty in the free atom, so its count is mixed in from other states, and its weight in the filled states and at the Fermi level depends much on the projection.", "The remaining notes are on the crystal's structure and ground state.", "r²SCAN puts the magnetic metals Cr, Fe and Co too low in energy beside many of their compounds, so one that has been made can seem unstable, most of all where that element is among its competing phases."], "caution": "The crystal's structure or ground state is in some doubt; see the notes after the results.", "structure": {"cell": {"a": 6.408, "b": 8.459, "c": 6.814, "beta": 91.82}, "sites": [["La", "2m", 0.3724, 0, 0.2624], ["La", "2n", 0.3846, 0.5, 0.2603], ["La", "4o", 0.1294, 0.2397, 0.7729], ["Co", "1a", 0, 0, 0], ["Ni", "2l", 0.5, 0.2508, 0.5], ["Rh", "1b", 0, 0.5, 0]], "relaxed_in": "r²SCAN", "starting_structure": "a calculated one from the Alexandria database"}, "values": {"filled_shells": {"La 5d": {"electrons_per_atom": 2.2, "centre_eV": -1.61, "lower_mark_eV": -3.0, "upper_mark_eV": -0.2}, "La 4f": {"electrons_per_atom": 0.2, "centre_eV": -1.7, "lower_mark_eV": -2.9, "upper_mark_eV": -0.2}, "Co 3d": {"electrons_per_atom": 7.9, "centre_eV": -1.79, "lower_mark_eV": -2.3, "upper_mark_eV": -1.3}, "Ni 3d": {"electrons_per_atom": 8.8, "centre_eV": -2.32, "lower_mark_eV": -2.7, "upper_mark_eV": -1.9}, "Rh 4d": {"electrons_per_atom": 8.3, "centre_eV": -2.89, "lower_mark_eV": -3.3, "upper_mark_eV": -2.2}}, "states_at_the_fermi_level_per_eV_per_atom": 0.78, "mean_states_per_eV_per_atom_in_ranges_from_the_fermi_level": {"−1.5 to 0 eV": 0.78, "−0.3 to 0 eV": 0.89, "0 to 0.3 eV": 0.77, "0 to 1.5 eV": 1.43}, "shares_at_the_fermi_level_percent": {"La 5d": 71, "La 4f": 7, "Ni 3d": 4, "Co 3d": 3, "Rh 4d": 1, "the rest": 14}, "states_at_the_fermi_level_per_eV_per_atom_of_its_element": {"La 5d": 0.83, "La 4f": 0.078, "Co 3d": 0.29, "Ni 3d": 0.19, "Rh 4d": 0.14}}, "ground_state": {"method": "r²SCAN", "program": "our DFT code", "energy_above_hull_meV_per_atom": 70, "magnetic_order": "ferromagnetic", "kind_of_order_is_decided_in_this_method": false}, "notes_on_the_results": {"notes": ["Within 1.5 eV of the Fermi level the density of states, per eV and atom and averaged over about 0.1 eV, is highest (1.87) at +0.90 eV. Within 1.5 eV of the Fermi level it is lowest (0.47) at −0.70 eV.", "The remaining notes are on the crystal's structure and ground state.", "The magnetic order is undecided, since no order with opposed spins was tried. DFT often gives a metal weak moments that the real one lacks, so this one's may not be real."]}, "run_times": {"this_property": ["Our DFT code, r²SCAN single point with density of states, 2 runs (12 atoms, 150 k-points, 800-point k-mesh for the density of states, spin-polarised): 2.9 to 3.7 min each on 16 vCPUs (AMD EPYC)."]}}